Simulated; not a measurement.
{"formula": "WMo2Te2Se4", "space_group": "P3m1", "property": "effective masses", "method": {"name": "r²SCAN+rVV10 without spin–orbit coupling or phonons, as the bare bands' conductivity masses, averaged over each edge's carriers at 300 K", "program": "The DFT code and BoltzTraP2 26.3.1", "known_error": "In our tests against HSE06 with spin–orbit coupling, r²SCAN's mean masses were 8% off for the electrons of 12 semiconductors and 13% off for the holes of nine, which were mostly too light."}, "notes": ["A carrier's mass is the harmonic mean over directions.", "The distance to the next band is the least at one k-point, among the states within 0.1 eV of the edge.", "Spin–orbit coupling on its heavy atoms can change the masses markedly.", "Values are capped at 50 mₑ. A heavier mass is only rough, and the interpolation's noise can make it far too light.", "The remaining notes are on the crystal's structure and ground state.", "Without spin–orbit coupling, a narrow gap in r²SCAN+rVV10 of a compound of Sb, Te, Hg or Tl can be too wide as well as too narrow."], "caution": "Some of these results are doubtful; see the notes after them.", "structure": {"cell": {"a": 3.375, "c": 20.889}, "sites": [["W", "1a", 0, 0, 0], ["Mo", "1a", 0, 0, 0.3604], ["Mo", "1b", "1/3", "2/3", 0.689], ["Te", "1b", "1/3", "2/3", 0.2714], ["Te", "1b", "1/3", "2/3", 0.4494], ["Se", "1a", 0, 0, 0.6107], ["Se", "1a", 0, 0, 0.7673], ["Se", "1b", "1/3", "2/3", 0.0785], ["Se", "1b", "1/3", "2/3", 0.9215]], "relaxed_in": "r²SCAN+rVV10", "starting_structure": "a calculated one from the Alexandria database"}, "values": {"electron_mass_mₑ": 0.75, "electron_masses_by_direction_mₑ": {"in the ab plane": 0.5, "along c": "over 50"}, "electron_density_of_states_mass_mₑ": 1.6, "effective_density_of_conduction_states_at_300_K_per_cm3": 4.9e+19, "conduction_bottom_at": "K", "distance_to_the_next_conduction_band_eV": 0.26, "hole_mass_mₑ": 1.1, "hole_masses_by_direction_mₑ": {"in the ab plane": 0.75, "along c": "over 50"}, "hole_density_of_states_mass_mₑ": 3.1, "effective_density_of_valence_states_at_300_K_per_cm3": 1.4e+20, "valence_top_at": "L", "distance_to_the_next_valence_band_eV": 0.49}, "ground_state": {"method": "r²SCAN+rVV10", "program": "dft", "energy_above_hull_meV_per_atom": 39, "magnetic_order": "none"}, "notes_on_the_results": {"notes": ["Electrons, whose edge lies at K: 0.50 mₑ in the ab plane and over 4400 along c, with a harmonic mean of 0.75. Their density-of-states mass, with all bands and valleys, is 1.56 mₑ. At the edge's own wavevector, the next band lies 0.26 eV higher. Among the states within 0.1 eV of the edge, that vertical distance is no smaller.", "Holes, whose edge lies at L: 0.75 mₑ in the ab plane and 14000 along c, with a harmonic mean of 1.13. Their density-of-states mass, with all bands and valleys, is 3.11 mₑ. At the edge's own wavevector, the next band lies 0.99 eV lower. Among the states within 0.1 eV of the edge, that vertical distance falls to about 0.49 eV.", "With spin–orbit coupling the conduction bottom is at H, so the electrons' masses may differ from these.", "With spin–orbit coupling the valence top is at H, so the holes' masses may differ from these."]}, "run_times": {"this_property": ["r²SCAN+rVV10 single point with band energies, 2 runs (9 atoms, 144 k-points): 13 s (bands at 2 k-points) and 21 s (bands at 38 k-points) on 4 vCPUs (AMD EPYC).", "r²SCAN+rVV10 single point with band energies, 4 runs (9 atoms, 144 k-points): from 16 s (bands at 154 k-points) to 30 s (bands at 320 k-points) on 16 vCPUs (AMD EPYC), summing to 92 s.", "BoltzTraP2, band interpolation and Boltzmann transport (9 atoms, 4 bands, 300 irreducible k-points): 4 s on 4 vCPUs (AMD EPYC).", "Together these used 27 vCPU-minutes."]}}